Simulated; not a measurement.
{"formula": "Mg2CdZnSe4", "space_group": "I-42m", "property": "self-trapping of a carrier as a small polaron", "of": {"carrier": "hole"}, "method": {"name": "r²SCAN+rVV10 supercell at one k-point, searched from several distortions in PBEsol, with the carrier's self-interaction avoided by taking its energy from an orbital of the distorted, neutral cell and its forces from a run with a twentieth of it, and corrected for the cell's size", "program": "VASP 6.6.1, with our DFT code for the permittivities, and pydefect 0.10.1 for the correction", "known_error": "In 34 cases in oxides and halides, of which only three were free holes, it agreed with measurement on whether a carrier traps itself."}, "notes": ["A starting distortion around a single atom was calculated for Se, and for no other element.", "The remaining notes are on the crystal's structure and ground state.", "The gap in r²SCAN+rVV10 is typically 20 to 30% too narrow, by our tests."], "structure": {"cell": {"a": 5.918, "c": 11.706}, "sites": [["Mg", "4d", 0, 0.5, 0.25], ["Cd", "2a", 0, 0, 0], ["Zn", "2b", 0, 0, 0.5], ["Se", "8i", 0.2359, 0.2359, 0.3755]], "relaxed_in": "r²SCAN+rVV10", "starting_structure": "a calculated one from the Alexandria database"}, "values": {"trapping_energy_eV": 0.0}, "ground_state": {"method": "r²SCAN+rVV10", "program": "our DFT code", "energy_above_hull_meV_per_atom": 20, "magnetic_order": "none"}, "notes_on_the_results": {"notes": ["The supercell has 48 atoms, and its images lie 11.0 Å apart. In that cell, at one mean-value k-point, away from Γ, VASP relaxed three starting distortions with PBEsol, and then with r²SCAN+rVV10 the two lowest that stayed localised and the likeliest that didn't. In r²SCAN+rVV10, at that k-point, the undistorted cell's highest filled orbital is 84% on Se, 8% on Zn and 6% on Cd, counting only what lies within spheres about the atoms.", "No self-trapped hole was found. Held on a single Se (one with 1 Cd, 2 Mg and 1 Zn neighbours), it costs 0.23 eV more than a free hole at the valence-band top, and is on the verge of spreading out. So the trapping energy is given as 0. A large polaron, wider than the cell, isn't ruled out."]}, "run_times": {"this_property": ["Our DFT code, r²SCAN single point, 2 runs (8 atoms): 6 s (75 k-points) and 11 s (200 k-points) on 4 vCPUs.", "Our DFT code, r²SCAN single point with band energies, 2 runs (8 atoms, 75 k-points): 5 s (bands at 3 k-points) and 17 s (bands at 49 k-points) on 4 vCPUs.", "Our DFT code, r²SCAN DFPT Γ-point phonons, permittivity and Born charges with their ground state (8 atoms, 75 k-points, further k-points of its own for the field's response): 23 s on 16 vCPUs (AMD EPYC).", "pydefect, finite-size charge corrections, 5 runs: 3 s each on 4 vCPUs (AMD EPYC), summing to 15 s."]}}